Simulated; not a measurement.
{"formula": "La21Fe8Sn7C12", "space_group": "Fm-3m", "property": "plasma frequency and Fermi velocity", "method": {"name": "r²SCAN", "program": "The DFT code and BoltzTraP2 26.3.1", "known_error": "In our tests on 28 metals, its plasma frequencies missed the measured ones by 13% in the median and were mostly too high, most of all in the magnets Fe and FeSn, at 1.7 and 2.6 times the measured."}, "notes": ["BoltzTraP2 interpolated the bands from 189 irreducible k-points. The sums over the Fermi surface are at 300 K, without spin–orbit coupling, averaged over magnetic domains. The plasma frequency is Drude's, unscreened. All electrons are taken to have one mean free path λ, which isn't calculated. Correlations that make electrons heavier are left out.", "These are the figures of the magnetic order that is given, and can change much with that order.", "The remaining notes are on the crystal's structure and ground state.", "r²SCAN can give a metal moments that are too large, or that the real one lacks, and can choose the wrong order."], "caution": "The crystal's structure or ground state is in some doubt; see the notes after the results.", "values": {"plasma_frequency_eV": 0.93, "rms_fermi_velocity_1e5_m_per_s": 1.55, "resistivity_times_mean_free_path_1e-16_ohm_m2": 94.3}, "structure": {"cell": {"a": 16.553}, "sites": [["La", "4a", 0, 0, 0], ["La", "32f", 0.1354, 0.1354, 0.1354], ["La", "48i", 0.5, 0.1688, 0.1688], ["Fe", "32f", 0.3055, 0.3055, 0.3055], ["Sn", "4b", 0.5, 0.5, 0.5], ["Sn", "24e", 0.2092, 0, 0], ["C", "48g", 0.1097, 0.25, 0.25]], "relaxed_in": "r²SCAN", "starting_structure": "a measured one from the Crystallography Open Database"}, "ground_state": {"method": "r²SCAN", "program": "dft", "energy_above_hull_meV_per_atom": 0, "magnetic_order": "antiferromagnetic"}, "notes_on_the_results": {"notes": ["On their own k-mesh, these sums have 0.33 states per eV and atom at the Fermi level.", "The remaining notes are on the crystal's structure and ground state.", "In its magnetic order, a distortion shifts atoms by up to 0.02 Å, which is averaged out in the structure that is given."]}, "run_times": {"this_property": ["r²SCAN single point with band energies, 18 runs (96 atoms, 54 k-points, spin-polarised): from 3.6 min (bands at 9 k-points) to 21 min (bands at 108 k-points) on 16 vCPUs (AMD EPYC), summing to 4.5 h.", "BoltzTraP2, band interpolation and Boltzmann transport, 5 runs (96 atoms, 66 bands): from 3 s (9 irreducible k-points) to 10 s (189 irreducible k-points) on 4 vCPUs (AMD EPYC), summing to 26 s.", "Together these used 72 vCPU-hours."]}}